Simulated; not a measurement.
{"formula": "SrLaAlO4", "space_group": "I4mm", "property": "Seebeck coefficient against doping and temperature", "of": {"carriers": "electrons"}, "method": {"name": "Boltzmann equation at a constant relaxation time, on HSE06's bands with spin–orbit coupling, as our own script fitted them to its levels and r²SCAN's", "program": "The DFT code and BoltzTraP2 26.3.1", "known_error": "In our only tests with gaps over 1 eV in r²SCAN, on three oxides and TiCoSb, whose gaps reach 2.2 eV, it fell short of all 14 measured coefficients, typically by a third."}, "notes": ["BoltzTraP2 interpolated the bands from 166 k-points that symmetry leaves distinct, and misses further points near the edges by about 1 meV.", "Each mass is that of one parabolic band with as many electrons and the same conductivity or Seebeck coefficient.", "The values without an axis are for grains of all orientations side by side.", "While one sign of carrier conducts, the coefficient depends on how the relaxation time changes with energy, and not on its length. The second set of values has scattering in proportion to the density of states, which in doped crystals missed measurements by more, nearly always falling short, and sometimes had the wrong sign.", "The highest power factor is sought among the dopings of 10¹⁷ to 10²¹ per cm³ that give the coefficient the carriers' own sign, and leave the Fermi level within 0.5 eV of the gap.", "Doping only moves the Fermi level in the static crystal's bands, which is crude at 10²¹ per cm³. Phonon drag and polarons are left out, and whether the crystal can be so doped or so heated isn't calculated.", "The remaining notes are on the crystal's structure and ground state.", "The gap in r²SCAN is typically 20 to 30% too narrow, by our tests."], "caution": "Some of these results are doubtful; see the notes after them.", "values": {"net_doping_per_cm3": [1e+18, 1e+19, 1e+20, 1e+21], "seebeck_coefficient_microvolt_per_K": {"300 K": [-427, -234, -81, null], "600 K": [-518, -322, -142, null], "900 K": [-572, -374, -187, -58]}, "seebeck_coefficient_with_scattering_by_density_of_states_microvolt_per_K": {"300 K": [-377, -190, -53, null], "600 K": [-467, -272, -101, null], "900 K": [-518, -322, -138, -12]}, "seebeck_coefficient_by_axis_microvolt_per_K": {"a": {"300 K": [-427, -235, -82, null], "600 K": [-519, -323, -144, null], "900 K": [-574, -377, -191, -66]}, "c": {"300 K": [-425, -233, -78, null], "600 K": [-513, -317, -136, null], "900 K": [-561, -364, -174, -5]}}, "conductivity_over_relaxation_time_1e18_per_ohm_m_s": {"300 K": [0.047, 0.47, 4.6, null], "600 K": [0.046, 0.46, 4.4, null], "900 K": [0.044, 0.44, 4.3, 33]}, "conductivity_over_relaxation_time_by_axis_1e18_per_ohm_m_s": {"a": {"300 K": [0.055, 0.54, 5.3, null], "600 K": [0.053, 0.53, 5.2, null], "900 K": [0.052, 0.51, 5.0, 42]}, "c": {"300 K": [0.033, 0.33, 3.1, null], "600 K": [0.031, 0.31, 3.0, null], "900 K": [0.029, 0.29, 2.7, 14]}}, "fermi_level_above_the_conduction_band_bottom_eV": {"300 K": [-0.06, 0.0, 0.12, null], "600 K": [-0.18, -0.06, 0.1, null], "900 K": [-0.32, -0.14, 0.07, 0.49]}, "conductivity_mass_in_electron_masses": {"300 K": [0.59, 0.6, 0.62, null], "600 K": [0.61, 0.62, 0.64, null], "900 K": [0.64, 0.64, 0.66, 0.86]}, "seebeck_mass_in_electron_masses": {"300 K": [0.6, 0.6, 0.61, null], "600 K": [0.6, 0.6, 0.61, null], "900 K": [0.61, 0.61, 0.62, 0.65]}, "highest_power_factor_over_relaxation_time_1e10_W_per_m_K2_s": {"300 K": 3.3, "600 K": 9.0, "900 K": 16}, "doping_at_that_power_factor_per_cm3": {"300 K": 4e+19, "600 K": 1e+20, "900 K": 2e+20}, "seebeck_coefficient_at_that_power_factor_microvolt_per_K": {"300 K": -130, "600 K": -135, "900 K": -141}, "gap_of_these_bands_eV": 4.53}, "structure": {"cell": {"a": 3.766, "c": 12.512}, "sites": [["Sr", "2a", 0, 0, 0], ["La", "2a", 0, 0, 0.2838], ["Al", "2a", 0, 0, 0.6365], ["O", "2a", 0, 0, 0.4795], ["O", "2a", 0, 0, 0.8028], ["O", "4b", 0, 0.5, 0.1461]], "relaxed_in": "r²SCAN", "starting_structure": "a calculated one from the Materials Project"}, "ground_state": {"method": "r²SCAN", "program": "dft", "energy_above_hull_meV_per_atom": 5, "magnetic_order": "none"}, "notes_on_the_results": {"notes": ["The bands are r²SCAN's, corrected by a fit to HSE06's own levels at 60 k-points. Near the edges the fit misses a point that is left out of it by about 2 meV, on average.", "The bands have a gap of 4.53 eV, against a gap of 3.52 eV in r²SCAN with spin–orbit coupling. HSE06 places f bands only roughly, so these results would be unreliable if the narrow f bands of La lay near a band edge, which this calculation doesn't tell.", "Within 0.3 eV of their bottom, the conduction bands have minima at the zone-boundary point k = (0, 0, 1) (one valley). Here k is in the reciprocal axes of the conventional cell. Valleys with a barrier of under 15 meV between them count as one.", "A null Seebeck coefficient at one doping is where the Fermi level would lie over 0.5 eV beyond the gap, which wasn't calculated.", "The remaining notes are on the crystal's structure and ground state.", "The crystal lies 5 meV per atom above another structure of this formula, one from our own calculations in space group C2/m."]}, "run_times": {"this_property": ["r²SCAN+SOC single point with band energies, 3 runs (7 atoms, 100 k-points): from 14 s (bands at 19 k-points) to 20 s (bands at 48 k-points) on 4 vCPUs (AMD EPYC), summing to 48 s.", "r²SCAN+SOC single point with band energies (7 atoms, 100 k-points, bands at 150 k-points): 15 s on 16 vCPUs (AMD EPYC).", "Gaussian-process model of a hybrid's correction to the bands, 3 runs: 2 to 3 s each on 4 vCPUs (AMD EPYC), summing to 7 s.", "HSE06+SOC single point with band energies, 2 runs (7 atoms, 75 k-points, light settings): 24 s (bands at 20 k-points) and 43 s (bands at 28 k-points) on 16 vCPUs (AMD EPYC).", "BoltzTraP2, band interpolation and Boltzmann transport (7 atoms, 12 bands, 166 irreducible k-points): 11 s on 4 vCPUs (AMD EPYC).", "BoltzTraP2, band interpolation and search for valleys (7 atoms, 12 bands, 166 irreducible k-points): 6 s on 4 vCPUs (AMD EPYC).", "Together these used 27 vCPU-minutes."]}}